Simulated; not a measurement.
{"formula": "C22H13ClN2", "space_group": "P-1", "property": "Bader charges", "method": {"name": "r²SCAN+rVV10, with Bader's analysis of the density", "program": "our DFT code", "known_error": "In our tests on over 100 crystals, our DFT code's and VASP's mean charges of an element differed by 0.01 e in the median, and by about 0.3 e at most, in perchlorates, where our DFT code's match a calculation with all the electrons."}, "notes": ["Sites are numbered by element in the order of the structure's list, and are given only where an element's atoms differ by 0.05 e or more.", "A Bader charge is not an oxidation state: in a salt it's usually smaller, and in an alloy it also counts how the atoms share the space.", "Our own script averages the atoms' charges, and gives any maximum of the density on a bond between two like atoms of a non-metal or metalloid to those atoms.", "The remaining notes are on the crystal's structure and ground state.", "In a crystal of molecules, the gap in r²SCAN+rVV10 was typically 35 to 45% narrower than by G₀W₀ in our tests."], "structure": {"cell": {"a": 8.771, "b": 9.695, "c": 10.744, "alpha": 71.72, "beta": 81.68, "gamma": 63.86}, "sites": [["C", "2i", 0.0097, 0.2158, 0.3643], ["C", "2i", 0.0158, 0.5848, 0.1375], ["C", "2i", 0.0191, 0.8206, 0.166], ["C", "2i", 0.037, 0.0607, 0.7675], ["C", "2i", 0.0551, 0.2878, 0.8085], ["C", "2i", 0.071, 0.9644, 0.7066], ["C", "2i", 0.1038, 0.8574, 0.6318], ["C", "2i", 0.1589, 0.5645, 0.057], ["C", "2i", 0.1604, 0.8021, 0.0812], ["C", "2i", 0.1702, 0.6467, 0.4947], ["C", "2i", 0.1747, 0.1721, 0.2946], ["C", "2i", 0.1947, 0.1559, 0.1677], ["C", "2i", 0.2173, 0.53, 0.4275], ["C", "2i", 0.2294, 0.6748, 0.027], ["C", "2i", 0.271, 0.7327, 0.4805], ["C", "2i", 0.3159, 0.1493, 0.3582], ["C", "2i", 0.3527, 0.1183, 0.106], ["C", "2i", 0.3547, 0.5057, 0.344], ["C", "2i", 0.4074, 0.7116, 0.3901], ["C", "2i", 0.4449, 0.6005, 0.3239], ["C", "2i", 0.4742, 0.1092, 0.2974], ["C", "2i", 0.4928, 0.0937, 0.1709], ["H", "2i", 0.0381, 0.5016, 0.8392], ["H", "2i", 0.0862, 0.1771, 0.1156], ["H", "2i", 0.1636, 0.2742, 0.7427], ["H", "2i", 0.1419, 0.4627, 0.4402], ["H", "2i", 0.2161, 0.4611, 0.0192], ["H", "2i", 0.2173, 0.8858, 0.063], ["H", "2i", 0.3001, 0.1613, 0.4568], ["H", "2i", 0.3398, 0.66, 0.9631], ["H", "2i", 0.3652, 0.1113, 0.006], ["H", "2i", 0.3924, 0.4172, 0.2911], ["H", "2i", 0.3835, 0.9365, 0.8766], ["H", "2i", 0.4179, 0.9079, 0.6516], ["H", "2i", 0.4786, 0.7827, 0.3757], ["N", "2i", 0.0277, 0.6794, 0.5696], ["N", "2i", 0.2382, 0.8342, 0.5527], ["Cl", "2i", 0.3902, 0.4263, 0.7902]], "relaxed_in": "r²SCAN+rVV10", "starting_structure": "a measured one from the Crystallography Open Database"}, "values": {"mean_charges_e": {"C": 0.08, "H": 0.07, "N": -1.25, "Cl": -0.26}, "charges_of_unlike_sites_e": {"C1": 0.63, "C2": -0.02, "C3": 0.09, "C4": -0.22, "C5": -0.02, "C6": -0.13, "C7": 0.7, "C8": -0.04, "C9": -0.02, "C10": 0.53, "C11": -0.01, "C12": -0.04, "C13": -0.02, "C14": -0.03, "C15": 0.54, "C16": -0.03, "C17": -0.05, "C18": 0.01, "C19": 0.04, "C20": 0.03, "C21": -0.05, "C22": -0.06, "H1": 0.06, "H2": 0.07, "H3": 0.07, "H4": 0.12, "H5": 0.06, "H6": 0.06, "H7": 0.06, "H8": 0.06, "H9": 0.05, "H10": 0.09, "H11": 0.04, "H12": 0.1, "H13": 0.1}, "mean_basin_volumes_Å3": {"C": 10.6, "H": 6.7, "N": 15.5, "Cl": 30.9}}, "ground_state": {"method": "r²SCAN+rVV10", "program": "our DFT code", "energy_above_hull_meV_per_atom": 288, "magnetic_order": "none"}, "notes_on_the_results": {"notes": ["The remaining notes are on the crystal's structure and ground state.", "Its volume ends 6% smaller than in the measured structure from which it began. The calculation leaves out thermal and zero-point expansion."]}, "run_times": {"this_property": ["Our DFT code, r²SCAN+rVV10 single point with Bader charges (76 atoms, 60 k-points): 37 s on 16 vCPUs (AMD EPYC)."]}}